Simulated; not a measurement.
{"formula": "K2MnF6", "space_group": "Fm-3m", "property": "refractive index and optical absorption", "method": {"name": "r²SCAN+U by independent particles, moved to HSE06's gap, without excitons, local fields, phonons or spin–orbit coupling", "program": "dft", "known_error": "We have no test on magnets, and in our tests on 54 other crystals with direct gaps over 1.2 eV, it missed the refractive index measured below the gap by 3% on average."}, "notes": ["In a magnet one shift for all transitions is crude, and those within an ion's own shell, which colour many such crystals, are missing.", "The onsets share the error of HSE06's gap. In our tests on 44 magnetic insulators of 3d metals, HSE06 missed the measured gap, mostly an edge of absorption, by 0.7 eV on average, and was usually too wide.", "The remaining notes are on the crystal's structure and ground state.", "In our tests on five chlorides and bromides, the gap in r²SCAN with a U was up to 1.5 eV too narrow. We have tested no fluoride, whose gap may be several eV too narrow.", "r²SCAN+U can choose the wrong magnetic order, or give one to a crystal that really has none."], "caution": "The crystal's structure or ground state is in some doubt; see the notes after the results.", "values": {"refractive_index_at_long_wavelengths": 1.52, "electronic_permittivity": 2.32, "refractive_index_at_589_nm": 1.54, "abbe_number": 44, "onset_of_direct_absorption_at_1_per_μm_eV": 6.04, "onset_above_band_gap_eV": 0.27, "onset_of_direct_absorption_at_10_per_μm_eV": 6.64, "direct_absorption_at_589_nm_per_μm": 0, "efficiency_of_an_ideal_solar_cell_0.5_μm_thick_by_direct_absorption_percent": 0.0}, "structure": {"cell": {"a": 8.123}, "sites": [["K", "8c", 0.25, 0.25, 0.25], ["Mn", "4a", 0, 0, 0], ["F", "24e", 0.2228, 0, 0]], "relaxed_in": "r²SCAN+U (U = 1.7 eV on Mn)", "starting_structure": "a calculated one from the Materials Project"}, "ground_state": {"method": "r²SCAN+U", "program": "dft", "energy_above_hull_meV_per_atom": 5, "magnetic_order": "antiferromagnetic", "kind_of_order_is_decided_in_this_method": false}, "notes_on_the_results": {"notes": ["Every transition is moved up by 1.64 eV, which makes the least direct gap 5.77 eV, as in HSE06. That is also its band gap.", "The transition across r²SCAN+U's least direct gap is forbidden or nearly so: its Kane energy 2|p|²/m is under 0.01 eV. The first transition at that point whose mean Kane energy is 1 eV or more lies 1.55 eV higher.", "Some polarisation reaches 1 per μm at 6.01 eV, and at 6.28 eV all of them do, a spread of 0.26 eV. In between, the strongest absorption falls back to 0.54 per μm, at 6.17 eV.", "Up to 13 eV, the mean ε₂, smoothed, has peaks of 3.5 at 6.8 eV, 2.9 at 7.5 eV, 5.2 at 8.3 eV and 3.1 at 9.8 eV.", "The remaining notes are on the crystal's structure and ground state.", "The crystal lies 5 meV per atom above another structure of this formula, one built by analogy with a form of K₂TcF₆, in space group P-3m1.", "The magnetic order is undecided, since the lowest states are too close to rank with confidence.", "The gap depends on the order: in r²SCAN+U and on the same k-points, another state, with a net moment of 3.0 μB per formula unit, has a gap that is 0.08 eV narrower."]}, "run_times": {"this_property": ["HSE06 single point with band energies (18 atoms, 32 k-points, bands at 1 k-point, spin-polarised): 28 s on 16 vCPUs (AMD EPYC).", "r²SCAN+U single point with independent-particle optics, 2 runs (18 atoms, 216 k-points, spin-polarised): 30 s (1 k-point for the optics, 43 empty bands) and 3.9 min (67 empty bands) on 16 vCPUs (AMD EPYC).", "Together these used 78 vCPU-minutes."]}}